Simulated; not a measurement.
{"material": "amorphous Ta₅₀Ti₃₅Pb₁₅ oxide", "nominal_atomic_percent": {"O": 67.74, "Pb": 4.84, "Ta": 16.13, "Ti": 11.29}, "how_its_cells_were_made": "The learned potential PET-MAD-S 1.6 cooled 6 melts of about 99 atoms (starting temperature 3800 to 4400 K) at 85 to 98 K/ps, with its pressure corrected to DFT's, to 45% of their starting temperature, and then to 300 K in a few ps. VASP, in r²SCAN+rVV10 without spin, then relaxed each glass's atoms and volume at 0 K. Springs kept the hot anions from pairing. So fast a quench leaves more disorder than a real glass has, and the composition may really crystallise or unmix.", "cells": 6, "density": {"method": "The volume that VASP's r²SCAN+rVV10 gave after the learned potential's quench.", "known_error": "It was 4% from the measured density (root mean square) in 45 oxide glasses and dense films.", "g_per_cm3": 6.75}, "thermal_conductivity": {"method": "Calculated by the harmonic theory of Allen and Feldman, in r²SCAN+rVV10 without spin, by our plane-wave PAW DFT code. That relaxed each cell's atoms again at its volume, to 0.003 eV/Å, and found its force constants by perturbation theory, at 500 eV and Γ. They were interpolated to 4×4×4 wavevectors, with the long-ranged forces of the Born charges. A mode's diffusivity sums its couplings to the others by the heat flux, and we gave that sum's delta function a Gaussian's standard deviation of 1.1 meV, which is four spacings of the lower half of the modes. The modes have Bose–Einstein statistics, and the structure is frozen at every temperature. Anharmonicity, the long free paths of sound waves, any electrons' heat and a film's interfaces are left out.", "known_error": "It usually reads low, and it failed its check on films. For about 55 bulk oxide glasses at room temperature, it gave a median 0.8 of the measured value, and 0.65 to 1.1 for eight in ten. About a quarter of those were measured as diffusivities, which we multiplied by our own heat capacities. For 19 oxide and nitride films the median was 0.8 too, but that range was 0.5 to 1.6, and it predicted the changes between one laboratory's films no better than assuming none. In–Zn and In–Ga–Zn oxides read 0.45 to 0.75, and no oxide of Hf or Zr could be checked. Other temperatures are nearly unchecked, and the cold values can be much lower still, as Si₃N₄'s was at 100 K.", "numerical_tests": "In tests on three to fourteen oxide cells each, other k-points, a higher cutoff or HSE06 moved the value at 300 K by under 2%. Twice the atoms moved Al₂O₃'s by 2%, and SiO₂'s by −1 ± 8%. VASP's force constants, with our own sum, agreed within 3% in two cells.", "cautions": ["Some of these results are doubtful; see the notes after them."], "at_300_k_w_per_m_k": 0.684, "its_standard_error_over_the_cells": 0.02, "by_cell_at_300_k_w_per_m_k": {"1": 0.656, "2": 0.637, "3": 0.759, "4": 0.717, "5": 0.633, "6": 0.701}, "thermal_diffusivity_at_300_k_mm2_per_s": 0.302, "by_temperature_w_per_m_k": {"100 K": 0.334, "150 K": 0.465, "200 K": 0.561, "250 K": 0.632, "300 K": 0.684, "400 K": 0.751, "500 K": 0.79, "600 K": 0.814}, "notes_on_the_results": {"cautions": ["In cells 2 and 4, some interpolated modes away from Γ are imaginary, and are left out."]}}, "minimum_thermal_conductivity": {"method": "Cahill and Pohl's formula, for comparison, with the speeds of sound from Voigt's averages of VASP's r²SCAN+rVV10 elastic constants. For those a learned potential proposed how the ions follow a strain.", "known_error": "For about 75 oxides and nitrides, the value at 300 K was a median 1.0 times the measured one, and 0.7 to 1.6 for eight in ten. Such cells' Young's moduli average about a fifth under the measured ones, so the speeds are probably a tenth low.", "longitudinal_and_transverse_speeds_km_per_s": [4.05, 2.12], "at_300_k_w_per_m_k": 0.75, "at_high_temperature_w_per_m_k": 0.81}, "thermodynamics": {"method": "Our harmonic sums over the same r²SCAN+rVV10 modes of our DFT code, at constant volume.", "known_error": "They weren't checked against measurements. They leave out anharmonicity, expansion, the glass transition and the configurational entropy.", "heat_capacity_j_per_g_k": {"100 K": 0.146, "150 K": 0.213, "200 K": 0.266, "250 K": 0.305, "300 K": 0.335, "400 K": 0.374, "500 K": 0.397, "600 K": 0.411}, "vibrational_entropy_at_300_k_j_per_k_and_mole_of_atoms": 20.9, "zero_point_energy_mev_per_atom": 69.7}, "vibrations": {"method": "Our sums over the same harmonic r²SCAN+rVV10 modes and Allen–Feldman diffusivities of our DFT code, with the cells pooled. A participation ratio is 1 where all atoms share a mode's energy equally.", "known_error": "They weren't checked against measurements. In four cells of various glasses, VASP's wavenumbers agreed within about 5 cm⁻¹ (root mean square). So small a cell describes the lowest band poorly, and overstates a localised mode's participation ratio.", "columns": ["per cent of the modes", "their mean diffusivity in mm²/s", "per cent of the conductivity at 300 K", "their mean participation ratio at Γ", "per cent of the infrared intensity at Γ, by the Born charges of every cell"], "by_wavenumber_per_cm": {"0 to 50": [3.8, 0.461, 7.8, 0.09, 0.3], "50 to 100": [8.7, 0.348, 13.2, 0.19, 0.9], "100 to 150": [8.0, 0.333, 11.5, 0.31, 1.6], "150 to 200": [8.4, 0.314, 11.0, 0.39, 2.9], "200 to 250": [8.4, 0.312, 10.6, 0.41, 5.8], "250 to 300": [7.8, 0.321, 9.7, 0.41, 7.7], "300 to 350": [7.2, 0.304, 7.9, 0.39, 7.2], "350 to 400": [6.6, 0.268, 6.0, 0.36, 7.3], "400 to 450": [6.4, 0.234, 4.7, 0.32, 8.2], "450 to 500": [5.5, 0.223, 3.6, 0.27, 7.8], "500 to 550": [4.8, 0.222, 2.8, 0.24, 8.9], "550 to 600": [4.6, 0.235, 2.7, 0.23, 11.3], "600 to 650": [4.4, 0.264, 2.5, 0.25, 11.0], "650 to 700": [4.2, 0.231, 1.9, 0.23, 8.7], "700 to 750": [2.1, 0.225, 0.8, 0.2, 2.8], "750 to 800": [2.0, 0.356, 1.1, 0.23, 2.1], "800 to 850": [2.6, 0.289, 1.0, 0.21, 1.9], "850 to 900": [2.1, 0.248, 0.6, 0.17, 2.0], "900 to 950": [1.8, 0.171, 0.3, 0.12, 1.1], "950 to 1000": [0.7, 0.106, 0.1, 0.09, 0.6]}}, "dielectric_response": {"method": "Perturbation theory in r²SCAN+rVV10 by our DFT code, on a shifted 2×2×2 mesh, with the ions' part from the harmonic modes at Γ. One soft mode can dominate that part in a cell, so these are medians over every cell.", "known_error": "These weren't themselves checked against measurements. In 356 oxide cells both constants were a median 2% above those of a method in VASP, whose static constant erred by about 25% against measured oxides. That one was 1.6 to 1.8 times too high for five of nine films with much La or Zr, and only 0.4 to 0.6 of the four highest measured constants, those of Nb₂O₅, SrTa₂O₆, LaLuO₃ and a bismuth borate.", "electronic_dielectric_constant": 4.63, "static_dielectric_constant": 24.9, "mean_born_charges_e": {"O": -2.54, "Pb": 3.34, "Ta": 6.2, "Ti": 5.01}}, "run_times": ["r²SCAN+rVV10 relaxation, perturbation theory with a field and Allen–Feldman sums in our DFT code, 6 runs (99 to 100 atoms): 602 to 937 s each on 16 vCPUs (AMD EPYC)."]}